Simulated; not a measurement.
{"formula": "Ca(OH)Br", "space_group": "P6_3mc", "property": "electric field gradients and quadrupole couplings", "method": {"name": "r²SCAN", "program": "dft", "known_error": "In our tests on 74 crystals, 83 quadrupole couplings of various elements lay typically 10% from the measured ones, and within 25% four times in five, though small ones can be far off."}, "notes": ["The gradients are for atoms at rest. Vzz is the tensor's principal value of largest size. A coupling is the size of eQVzz/h, for the isotope's tabulated quadrupole moment Q (Stone, IAEA, INDC(NDS)-0833, 2021).", "Our tests had no ²H. Where water or a CH₃, NH₃ or NH₄ group turns, a measured coupling is an average, and can be far smaller.", "The remaining notes are on the crystal's structure and ground state.", "The gap in r²SCAN is typically 20 to 30% too narrow, by our tests."], "structure": {"cell": {"a": 3.928, "c": 10.375}, "sites": [["Ca", "2b", "1/3", "2/3", 0], ["O", "2a", 0, 0, 0.0596], ["H", "2a", 0, 0, 0.1529], ["Br", "2b", "1/3", "2/3", 0.3094]], "relaxed_in": "r²SCAN", "starting_structure": "a calculated one from the Open Quantum Materials Database"}, "values": {"sites": {"Ca": {"Vzz_1e21_V_per_m2": 3.66, "asymmetry": 0.0, "isotope": "43Ca", "quadrupole_coupling_size_MHz": 3.62, "highest_NQR_line_MHz": 0.775}, "O": {"Vzz_1e21_V_per_m2": 11.7, "asymmetry": 0.0, "isotope": "17O", "quadrupole_coupling_size_MHz": 7.21, "highest_NQR_line_MHz": 2.16}, "H": {"Vzz_1e21_V_per_m2": 4.25, "asymmetry": 0.0, "isotope": "2H", "quadrupole_coupling_size_MHz": 0.294, "highest_NQR_line_MHz": 0.22}, "Br": {"Vzz_1e21_V_per_m2": 6.96, "asymmetry": 0.0, "Vzz_axis": "along c", "isotope": "79Br", "quadrupole_coupling_size_MHz": 52.0, "highest_NQR_line_MHz": 26.0}}}, "ground_state": {"method": "r²SCAN", "program": "dft", "energy_above_hull_meV_per_atom": 0, "magnetic_order": "none"}, "notes_on_the_results": {"notes": ["By Löwdin's projections, Br's p orbital along the axis of Vzz holds 1.80 electrons, and the two across it 1.86 each on average. These counts move charge from anions to cations, so they compare only between sites with like neighbours, and to about 0.03 electron. In our tests an imbalance of under 0.2 electron followed the gradient poorly."]}, "run_times": {"this_property": ["r²SCAN single point with electric field gradients (8 atoms, 400 k-points): 4 s on 4 vCPUs (AMD EPYC).", "r²SCAN single point (8 atoms, 400 k-points): 13 s on 4 vCPUs (Intel Xeon).", "Together these used 68 vCPU-seconds."]}}